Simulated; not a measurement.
{"formula": "Ti2GaN", "space_group": "P6_3/mmc", "property": "relaxed structure and ground state", "method": {"name": "HSEsol", "program": "dft", "in_general": "The crystal is relaxed with density functional theory in a plane-wave PAW code, using HSEsol, a hybrid of PBEsol with a quarter of exact exchange at short range, with spin. DFT starts from a learned potential's guess (PET-MAD or PET-OMat) where that lies near the starting structure, and from the starting structure too where the guess goes far. A few collinear magnetic orders are tried wherever a moment survives, and the relaxation keeps the starting symmetry unless such an order lowers it. All this is at 0 K, for perfectly ordered crystals, without zero-point energy, spin–orbit coupling, a Hubbard U or long-range dispersion forces. Here r²SCAN relaxes each crystal first and searches its magnetic orders. HSEsol then relaxes it again on a coarser k-mesh, and its energy is corrected to the usual mesh by the change that r²SCAN shows between the two. In HSE06, where we tested it, that leaves an error of about 2 meV per atom in an insulator, and up to 20 in a metal. Where both functionals give a crystal no moments and a gap of over 0.15 eV, and r²SCAN shows that the coarser mesh displaces its structure, that is corrected in the same way.", "caveats": ["HSEsol keeps HSE06's screening length, which HSE06's authors chose partly by its agreement with 13 solids' measured band gaps."]}, "notes": ["HSEsol began from r²SCAN's result, and ran on a coarser k-mesh. Its energy is corrected to the usual mesh by the change that r²SCAN shows between the two, which in a metal leaves it uncertain by 5 to 20 meV per atom."], "values": {"volume_Å3_per_atom": 12.47, "density_g_per_cm3": 5.97, "formation_energy_eV_per_atom": -1.393, "band_gap_eV": 0.0, "magnetic_order": "none"}, "structure": {"cell": {"a": 2.957, "c": 13.178}, "sites": [["Ti", "4f", "1/3", "2/3", 0.5863], ["Ga", "2c", "1/3", "2/3", 0.25], ["N", "2a", 0, 0, 0]], "relaxed_in": "HSEsol", "starting_structure": "a calculated one from the Materials Project", "before_relaxation": {"space_group": "P6_3/mmc", "cell": {"a": 3.001, "c": 13.27}, "sites": [["Ti", "4f", "1/3", "2/3", 0.5872], ["Ga", "2c", "1/3", "2/3", 0.25], ["N", "2a", 0, 0, 0]]}}, "notes_on_the_results": {"notes": ["Relaxed Ti₂GaN: space group P6_3/mmc, 8 atoms in the primitive cell, 12.47 Å³ per atom, 5.97 g/cm³", "Neighbours: Ti has 3 N at 2.05 Å, 3 Ga at 2.75 Å and 9 Ti (3 at 2.84 and 6 at 2.96 Å). Ga has 6 Ti at 2.75 Å and 6 Ga at 2.96 Å [anticuboctahedron]. N has 6 Ti at 2.05 Å [NTi₆ octahedron].", "Formation energy: −1.393 eV per atom, from ω-Ti (space group P6/mmm, ferrimagnetic in the lowest state that our search found in HSEsol, unlike the real metal; HSEsol puts this form 27 meV per atom lower than hcp Ti), α-Ga (space group Cmce) and N₂ molecules.", "Magnetism: no moments. No lower state with moments came from a search in r²SCAN, or from a start with high spins in HSEsol.", "r²SCAN had relaxed the crystal to 12.89 Å³ per atom.", "Band gap (HSEsol): none, so it is a metal."]}, "run_times": {"this_calculation": ["r²SCAN single point, 7 runs (8 atoms): from 4 s (432 k-points, light settings) to 12 s (1,156 k-points) on 4 vCPUs (AMD EPYC), summing to 51 s.", "r²SCAN relaxation (8 atoms, 432 k-points, 6 steps): 6 s on 4 vCPUs (AMD EPYC).", "r²SCAN relaxation (8 atoms, 1,156 k-points, 4 steps): 7 s on 16 vCPUs (AMD EPYC).", "HSEsol single point, 4 runs (8 atoms, 162 k-points): from 19 s to 45 s (spin-polarised) on 16 vCPUs (AMD EPYC), summing to 2.1 min.", "PBEsol+U single point (8 atoms, 50 k-points, spin-polarised): 3 s on 4 vCPUs (AMD EPYC).", "PBEsol+U search for the lowest filling of the orbitals (8 atoms, 50 k-points, spin-polarised, light settings): 12 s on 4 vCPUs (AMD EPYC).", "PBEsol+U single point (8 atoms, 50 k-points, spin-polarised): 4 s on 4 vCPUs (AMD EPYC).", "HSEsol relaxation (8 atoms, 162 k-points, 5 steps): 56 s on 16 vCPUs (AMD EPYC).", "Together these used 56 vCPU-minutes."]}}